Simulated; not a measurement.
{"formula": "Fe2Ni5Si", "space_group": "Pbam", "property": "relaxed structure and formation energy", "method": {"name": "r²SCAN", "program": "dft", "known_error": "On magnetic metals in our tests, it missed measured formation enthalpies by 0.08 eV per atom and volumes by 2% on average. Its competing phases and elements may have used any of our builds. Put on one zero, their energies agreed within 0.13 meV per atom in nine of ten, but about one magnetic run in fifty ended in another state."}, "notes": ["A learned potential took the relaxation's first steps, and DFT finished it. No distortion of lower symmetry was looked for, except any that an order of spins or orbitals brings, so the crystal may be unstable against one.", "The hull is built from a list of measured and predicted phases of these elements, in the same method. Most of those were relaxed by a learned potential and then loosely by DFT, which in a few left the potential's cell as it was.", "In our tests the cohesive energies of 22 transition metals missed by 0.4 eV per atom on average, and a compound carries its elements' errors in proportion.", "The states at the Fermi level are averaged over about 0.1 eV.", "A label such as Ni1 counts that element's sites, in the structure's order.", "The formation energy is relative to ferromagnetic bcc Fe, ferromagnetic fcc Ni and diamond Si.", "Our list of phases has no other structure of this formula, so none was compared.", "r²SCAN puts the magnetic metals Cr, Fe and Co too low in energy beside many of their compounds, so one that has been made can seem unstable, most of all where that element is among its competing phases. In our tests, the formation energies of CoSb, Co₂P, Zr₂Co, HfCo₂, FeGe, FeSi and Cr₃Si lay about 0.1 to 0.2 eV per atom above measured ones, but those of Pt's alloys with Cr or Fe (CrPt₃, FePt, FePt₃ and Fe₃Pt) lay about as far below.", "r²SCAN can give a metal moments that are too large, or that the real one lacks, and can choose the wrong order."], "caution": "Some of these results are doubtful; see the notes after them.", "values": {"formation_energy_eV_per_atom": -0.192, "energy_above_hull_meV_per_atom": 78, "cohesive_energy_eV_per_atom": 4.85, "band_gap_eV": 0.0, "states_at_fermi_level_per_eV_per_atom": 0.81, "unenhanced_sommerfeld_coefficient_mJ_per_K2_per_mol_of_atoms": 1.91, "density_g_per_cm3": 8.19, "volume_Å3_per_atom": 10.98, "magnetic_order": "ferromagnetic", "kind_of_order_is_decided_in_this_method": false, "net_moment_μB_per_formula_unit": 9.21, "dimensions_of_bonding": 3, "is_polar": false, "nearest_neighbours_Å": {"Ni–Si": 2.39, "Fe–Ni": 2.45}, "neighbours": {"Fe": "10 Ni at 2.45 to 2.49 Å and 2 Si at 2.65 Å [cuboctahedron]", "Ni1": "2 Si at 2.47 Å, 4 Fe at 2.47 Å and 6 Ni (2 at 2.52 and 4 at 2.55 Å) [cuboctahedron]", "Ni2": "2 Si at 2.39 Å, 4 Fe (1 at 2.46, 1 at 2.47 and 2 at 2.49 Å) and 6 Ni (2 at 2.53, 2 at 2.55 and 2 at 2.58 Å) [cuboctahedron]", "Ni3": "1 Si at 2.42 Å, 4 Fe (2 at 2.45 and 2 at 2.49 Å) and 7 Ni at 2.47 to 2.58 Å [cuboctahedron]", "Si": "8 Ni (4 at 2.39, 2 at 2.42 and 2 at 2.47 Å) and 4 Fe at 2.65 Å [cuboctahedron]"}, "shortest_distances_of_other_pairs_Å": {"Fe–Fe": 3.36, "Si–Si": 3.61}, "lowest_mixture_of_other_formulas": [{"formula": "FeNi", "space_group": "P4/mmm", "share_of_atoms": 0.5, "formation_energy_eV_per_atom": -0.105, "structure_is_from": "the Materials Project"}, {"formula": "Ni3Si", "space_group": "Pm-3m", "share_of_atoms": 0.5, "formation_energy_eV_per_atom": -0.437, "structure_is_from": "the Materials Project"}], "energy_above_that_mixture_meV_per_atom": 78}, "structure": {"cell": {"a": 4.935, "b": 9.86, "c": 3.611}, "sites": [["Fe", "4g", 0.2141, 0.134, 0], ["Ni", "2b", 0, 0, 0.5], ["Ni", "4g", 0.2172, 0.3842, 0], ["Ni", "4h", 0.035, 0.7446, 0.5], ["Si", "2d", 0, 0.5, 0.5]], "relaxed_in": "r²SCAN", "before_relaxation": {"source": "a calculated one from the Alexandria database", "space_group": "Pbam", "cell": {"a": 5.023, "b": 9.973, "c": 3.567}, "sites": [["Fe", "4g", 0.2286, 0.1314, 0], ["Ni", "2b", 0, 0, 0.5], ["Ni", "4g", 0.2303, 0.3825, 0], ["Ni", "4h", 0.0173, 0.7465, 0.5], ["Si", "2d", 0, 0.5, 0.5]]}}, "notes_on_the_results": {"notes": ["The magnetic order is undecided, since the lowest states are too close to rank with confidence."]}, "run_times": {"relaxation_and_ground_state": ["The learned potential PET-OMat, first guess at the structure, which DFT may not use (16 atoms): 10 s on 4 vCPUs (Intel Xeon).", "r²SCAN single point, 2 runs (16 atoms): 29 s (60 k-points, spin-polarised) and 36 s (252 k-points, light settings) on 4 vCPUs (Intel Xeon).", "r²SCAN single point, 25 runs (spin-polarised): from 10 s (16 atoms, 240 k-points, light settings) to 6.2 min (64 atoms, 120 k-points) on 16 vCPUs, summing to 24 min.", "r²SCAN relaxation, 5 runs (spin-polarised): from 50 s (16 atoms, 216 k-points, 7 steps) to 9.8 min (64 atoms, 60 k-points, 11 steps) on 16 vCPUs (Intel Xeon), summing to 18 min.", "r²SCAN single point with band energies (16 atoms, 512 k-points, bands at 240 k-points, spin-polarised): 2.0 min on 16 vCPUs (Intel Xeon).", "Together these used 12 vCPU-hours."]}}